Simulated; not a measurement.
{"material": "amorphous La₆₆Si₁₅Hf₁₃Ba₆ oxide", "family": "amorphous high-κ oxides", "design": {"base": "La", "second": "Si", "second_percent": 15, "third": "Ba", "third_percent": 6, "fourth": "Hf", "fourth_percent": 13, "nitrogen": 0}, "nominal_atomic_percent": {"Ba": 2.3, "Hf": 4.98, "La": 25.29, "O": 61.69, "Si": 5.75}, "method": "One cell of this glass, which learned potentials quenched from the melt and DFT then relaxed. One cell's values scatter about the glass's. Springs kept the hot anions from pairing. So fast a quench leaves more disorder than a real glass has, and the composition may really crystallise or unmix. VASP then calculated the cells in r²SCAN+rVV10 at one k-point, without spin. A cell counts as relaxed if no force is over 0.15 eV/Å. A learned potential proposes how the ions follow a strain or a field, and directions in which it slides are pinned. That can leave one cell's modulus a fifth too high. The moduli are Voigt's averages, an upper bound. Neighbours are counted within 1.32 times the cation's usual distance to its three nearest anions, and their means are over the cations. The mean bond length averages each kind of bond's median. The formation energy is from the elements' crystals and molecules, whose runs had their own cutoff and k-meshes, with no correction. The electrons' responses are plain r²SCAN's. The spectrum is of independent electrons on a finer mesh, with the empty bands raised by HSE06's shift. Tauc's line is fitted where α is 30,000 to 200,000 per cm, and no gap is given where it ends well below the cells' lowest transitions. The index is at 633 nm, from ε∞ in a finite field, with that spectrum's dispersion.", "check_against_measurements": {"summary": "Against measurements on dense films and bulk glasses of oxides and oxynitrides, this method's mean error, and its root-mean-square error in a change, were: density 1% low and 5% (45 cases); Young's modulus 18% low and 21% (29 cases); index 1% high and 3% (34 cases); dielectric constant κ 3% low and 37% (76 cases); Tauc gap 13% low and 23% (31 cases, and 1 with no value). Over amorphous materials of all sorts, they were 1% high and 2% for 50 bond lengths, and 1% high and 13% for 53 coordination numbers. No formation energy or thermal conductivity was compared.", "properties": {"density": {"bar": "met", "least_change_taken_as_resolved": "12%"}, "Young's modulus": {"bar": "missed, with an error in a change of 21% (23% among films), against a bar of 11% and 64% for predicting no change", "least_change_taken_as_resolved": "26%"}, "refractive index": {"bar": "missed, with an error in a change of 4.1% among films, against a bar of 3.5% and 19% for predicting no change", "least_change_taken_as_resolved": "7%"}, "dielectric constant κ": {"bar": "missed, with an error in a change of 37% (45% among films), against a bar of 15% and 90% for predicting no change", "least_change_taken_as_resolved": "57%"}, "Tauc gap": {"bar": "missed, with an error in a change of 23%, against a bar of 9% and 39% for predicting no change", "least_change_taken_as_resolved": "26%"}, "mean bond length": {"bar": "missed, with an error in a change of 2.7% among films, against a bar of 2% and 22% for predicting no change", "least_change_taken_as_resolved": "4%"}, "mean coordination number": {"bar": "missed, with an error in a change of 13% (15% among films), against a bar of 10% and 69% for predicting no change", "least_change_taken_as_resolved": "17%"}}}, "known_limit": "In the comparison with measurements, five of nine films with much La or Zr had a calculated κ of 1.6 to 1.8 times the measured one, though two of LaLuO₃ had a third too little. So a rise in κ that comes from adding either may not be real.", "atoms_in_the_cell": {"Ba": 3, "Hf": 5, "La": 24, "O": 59, "Si": 5}, "density_g_per_cm3": 6.182, "youngs_modulus_gpa": 79.215, "mean_coordination": 6.351, "mean_bond_length_angstrom": 2.393, "formation_energy_ev_per_atom": -3.624, "bulk_modulus_gpa": 82.261, "shear_modulus_gpa": 29.569, "failures": [], "structure_from_the_learned_potential": {"cubic_cell_side_angstrom": 11.591, "positions_angstrom": {"Ba": [[5.907, 10.801, 11.237], [10.285, 0.475, 11.537], [10.359, 8.461, 5.532]], "Hf": [[0.783, 9.735, 2.808], [2.52, 3.84, 2.19], [4.4, 10.285, 2.988], [6.258, 3.81, 10.002], [10.831, 10.741, 8.209]], "La": [[5.724, 2.673, 1.774], [8.242, 10.109, 2.757], [10.637, 0.65, 5.02], [4.64, 1.657, 8.211], [6.283, 7.881, 4.887], [2.906, 6.696, 3.887], [2.613, 9.784, 5.903], [0.409, 6.391, 1.434], [6.395, 0.606, 5.119], [0.824, 2.528, 8.007], [4.849, 7.63, 8.745], [8.576, 1.74, 8.308], [5.534, 6.8, 1.283], [2.452, 0.83, 0.642], [8.952, 8.582, 10.628], [2.982, 5.323, 10.679], [7.522, 9.924, 7.6], [5.591, 4.322, 5.417], [8.494, 5.249, 7.802], [2.235, 9.026, 11.298], [8.845, 4.613, 0.345], [0.023, 6.584, 8.696], [2.815, 1.576, 4.648], [11.103, 4.425, 5.147]], "O": [[9.084, 10.781, 9.436], [3.986, 8.674, 4.278], [5.538, 0.39, 2.603], [2.639, 6.314, 8.437], [6.551, 0.405, 7.601], [1.747, 8.179, 1.903], [6.93, 6.027, 6.293], [3.259, 5.735, 1.537], [1.22, 5.029, 3.376], [9.582, 6.328, 9.883], [1.162, 4.257, 0.556], [3.683, 10.411, 1.121], [0.483, 4.325, 9.669], [3.581, 5.529, 6.065], [8.31, 10.364, 0.537], [5.729, 1.965, 10.483], [1.121, 4.864, 6.916], [1.751, 2.019, 2.553], [1.13, 7.013, 10.853], [8.484, 0.743, 3.668], [9.835, 2.869, 3.951], [0.3, 10.619, 6.458], [8.507, 7.762, 3.591], [0.746, 10.684, 0.994], [3.449, 11.447, 10.033], [1.192, 2.025, 10.641], [6.466, 4.519, 0.412], [10.516, 3.046, 11.527], [5.126, 5.424, 9.706], [8.004, 7.009, 1.032], [1.137, 8.395, 4.54], [0.961, 10.647, 9.458], [10.788, 1.15, 8.807], [10.283, 8.165, 1.643], [10.265, 6.132, 6.618], [4.714, 2.167, 5.944], [5.939, 9.072, 2.415], [5.585, 8.765, 6.951], [10.412, 8.734, 8.31], [9.847, 5.704, 2.409], [9.711, 3.313, 7.057], [7.422, 10.006, 5.118], [3.125, 3.701, 8.118], [10.628, 10.373, 3.57], [3.649, 2.993, 0.703], [6.858, 8.729, 9.653], [8.232, 3.744, 9.857], [2.985, 9.428, 8.381], [8.23, 2.597, 1.72], [4.314, 11.23, 4.914], [6.413, 3.408, 7.973], [7.059, 2.87, 4.025], [2.555, 0.397, 7.614], [5.307, 6.155, 3.548], [2.191, 10.892, 3.57], [9.359, 11.482, 6.81], [4.003, 3.418, 3.495], [0.742, 2.242, 5.632], [4.106, 7.679, 11.067]], "Si": [[9.121, 7.152, 2.231], [2.469, 10.906, 8.853], [2.68, 5.086, 7.346], [0.388, 3.385, 10.998], [8.459, 2.349, 3.304]]}}, "structure_relaxed_by_dft": {"cubic_cell_side_angstrom": 11.541, "positions_angstrom": {"Ba": [[5.92, 10.769, 11.16], [10.289, 0.445, 11.482], [10.327, 8.448, 5.526]], "Hf": [[0.809, 9.667, 2.8], [2.482, 3.816, 2.184], [4.382, 10.258, 2.95], [6.241, 3.772, 9.966], [10.774, 10.69, 8.172]], "La": [[5.68, 2.726, 1.802], [8.264, 10.041, 2.738], [10.594, 0.664, 5.006], [4.601, 1.646, 8.183], [6.236, 7.871, 4.881], [2.899, 6.644, 3.863], [2.714, 9.704, 5.913], [0.393, 6.366, 1.411], [6.373, 0.613, 5.098], [0.792, 2.517, 7.943], [4.866, 7.523, 8.625], [8.528, 1.727, 8.274], [5.526, 6.804, 1.287], [2.467, 0.816, 0.623], [8.915, 8.526, 10.568], [2.984, 5.287, 10.646], [7.457, 9.875, 7.557], [5.559, 4.316, 5.44], [8.443, 5.226, 7.793], [2.26, 8.971, 11.213], [8.822, 4.612, 0.33], [0.025, 6.541, 8.664], [2.81, 1.557, 4.628], [11.032, 4.429, 5.097]], "O": [[8.997, 10.733, 9.382], [3.993, 8.625, 4.199], [5.426, 0.475, 2.592], [2.604, 6.29, 8.416], [6.503, 0.392, 7.581], [1.77, 8.11, 1.898], [6.746, 6.138, 6.507], [3.257, 5.704, 1.537], [1.196, 5.026, 3.353], [9.535, 6.269, 9.91], [1.142, 4.237, 0.552], [3.708, 10.333, 1.065], [0.464, 4.3, 9.609], [3.573, 5.553, 6.058], [8.286, 10.311, 0.531], [5.718, 1.93, 10.428], [1.095, 4.869, 6.858], [1.739, 1.992, 2.526], [1.09, 6.986, 10.799], [8.425, 0.745, 3.634], [9.828, 2.848, 3.884], [0.323, 10.593, 6.456], [8.456, 7.692, 3.645], [0.776, 10.603, 0.977], [3.448, 11.402, 9.976], [1.199, 2.005, 10.581], [6.427, 4.543, 0.378], [10.459, 3.01, 11.479], [5.076, 5.323, 9.579], [7.989, 6.985, 1.06], [1.152, 8.359, 4.536], [0.932, 10.628, 9.449], [10.734, 1.132, 8.782], [10.246, 8.148, 1.731], [10.17, 6.116, 6.58], [4.714, 2.166, 5.914], [5.952, 9.067, 2.388], [5.381, 8.842, 6.871], [10.353, 8.682, 8.305], [9.813, 5.65, 2.444], [9.69, 3.27, 6.997], [7.408, 9.958, 5.1], [3.087, 3.665, 8.049], [10.618, 10.367, 3.554], [3.623, 3.012, 0.678], [6.848, 8.605, 9.553], [8.215, 3.712, 9.81], [2.915, 9.362, 8.369], [8.159, 2.619, 1.699], [4.326, 11.157, 4.91], [6.436, 3.374, 7.916], [7.058, 2.909, 4.047], [2.533, 0.407, 7.574], [5.335, 6.104, 3.553], [2.244, 10.835, 3.503], [9.31, 11.407, 6.77], [3.959, 3.444, 3.508], [0.752, 2.249, 5.578], [4.114, 7.582, 10.98]], "Si": [[9.087, 7.1, 2.284], [2.434, 10.865, 8.815], [2.649, 5.073, 7.312], [0.379, 3.357, 10.94], [8.424, 2.356, 3.277]]}}, "run_times": ["melt and quench on the learned potential PET-MAD-S 1.6 (with VASP's single points, to correct its pressure), 6 runs (96 to 104 atoms): 8,862 to 11,194 s each on 4 vCPUs (AMD EPYC).", "r²SCAN+rVV10 relaxation in VASP, 6 runs (96 to 104 atoms): 633 to 12,178 s each on 16 vCPUs (AMD EPYC, Intel Xeon).", "r²SCAN response to a field in VASP, 4 runs (102 to 104 atoms): 2,116 to 5,273 s each on 16 vCPUs (AMD EPYC, Intel Xeon).", "r²SCAN+rVV10 force constants in VASP, 4 runs (102 to 104 atoms): 1,206 to 1,996 s each on 16 vCPUs (AMD EPYC).", "r²SCAN+rVV10 elastic constants in VASP, 6 runs (96 to 104 atoms): 1,924 to 6,174 s each on 16 vCPUs (AMD EPYC, Intel Xeon).", "HSE06 levels in VASP, 4 runs (102 to 104 atoms): 374 to 715 s each on 16 vCPUs (AMD EPYC, Intel Xeon).", "r²SCAN optical spectrum in VASP, 4 runs (102 to 104 atoms): 1,755 to 2,282 s each on 16 vCPUs (AMD EPYC)."]}